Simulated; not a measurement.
{"formula": "Ca3AlSb3", "space_group": "Cmce", "property": "band gap", "method": {"name": "HSE06, without phonons or spin–orbit coupling, but for the values that name the coupling", "program": "dft", "known_error": "In our tests on 27 semiconductors to which it gave under 1 eV, HSE06 missed the measured gap by 0.2 eV on average."}, "notes": ["The change that spin–orbit coupling makes to the gap is from HSE06 made self-consistent with it.", "HSE06's band edges weren't searched for again with the coupling, so its gap with that may really be narrower.", "In our tests on 16 gaps under 4 eV, HSE06 with the coupling was 0.2 eV narrower than measured on average, and it can be 1 eV narrower in an ionic crystal."], "caution": "The crystal's structure or ground state is in some doubt; see the notes after the results.", "values": {"band_gap_eV": 0.94, "gap_type": "direct", "valence_top_at": "Γ", "conduction_bottom_at": "Γ", "least_direct_gap_eV": 0.94, "band_gap_with_spin_orbit_eV": 0.73, "least_direct_gap_with_spin_orbit_eV": 0.73}, "measured": ["Measured on Ca3AlSb3 (Pnma): band gap 0.65 eV."], "structure": {"cell": {"a": 19.659, "b": 6.63, "c": 12.959}, "sites": [["Ca", "8f", 0, 0.1926, 0.1452], ["Ca", "16g", 0.1772, 0.2002, 0.8707], ["Al", "8d", 0.413, 0, 0], ["Sb", "8f", 0, 0.2222, 0.3875], ["Sb", "16g", 0.162, 0.2225, 0.6253]], "relaxed_in": "r²SCAN+rVV10", "starting_structure": "a calculated one from the Alexandria database"}, "ground_state": {"method": "r²SCAN+rVV10", "program": "dft", "energy_above_hull_meV_per_atom": 26, "band_gap_eV": 0.7, "band_gap_with_spin_orbit_eV": 0.52, "magnetic_order": "none"}, "notes_on_the_results": {"notes": ["The remaining notes are on the crystal's structure and ground state.", "The crystal lies 26 meV per atom above another structure of this formula, one from the Materials Project in space group Pnma.", "The ground state's band edges weren't searched for again with spin–orbit coupling, so its gap with that may be too wide."]}, "run_times": {"this_property": ["HSE06 single point with band energies (28 atoms, 12 k-points, bands at 2 k-points): 45 s on 32 vCPUs (Intel Xeon).", "HSE06 single point (28 atoms, 6 k-points): 44 s on 32 vCPUs (Intel Xeon).", "HSE06+SOC single point (28 atoms, 6 k-points): 1.7 min on 32 vCPUs (AMD EPYC).", "Together these used 1.7 vCPU-hours."]}}